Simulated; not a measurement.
{"formula": "Ti2PdZn8", "space_group": "C2/m", "property": "magnetic ground state among collinear orders", "method": {"name": "r²SCAN", "program": "dft", "known_error": "On metals with no moment on V to Ni or in an f shell in our tests, it told rightly whether a magnet has a net moment or is an antiferromagnet in 4 of 7, gave moments to 7 of 18 that have no magnetic order, and made weak magnets' moments several times too large. Its competing phases and elements may have used any of our builds. Put on one zero, their energies agreed within 0.13 meV per atom in nine of ten, but about one magnetic run in fifty ended in another state."}, "notes": ["The moments are spins alone, and a site's is that within a sphere whose radius is about 0.4 of its atom's shortest bond.", "r²SCAN can give a metal moments that are too large, or that the real one lacks, and can choose the wrong order."], "caution": "Some of these results are doubtful; see the notes after them.", "structure": {"cell": {"a": 13.805, "b": 4.011, "c": 5.951, "beta": 104.8}, "sites": [["Ti", "4i", 0.2734, 0, 0.3642], ["Pd", "2a", 0, 0, 0], ["Zn", "4i", 0.09, 0, 0.4508], ["Zn", "4i", 0.1747, 0, 0.8932], ["Zn", "4i", 0.3628, 0, 0.8431], ["Zn", "4i", 0.4642, 0, 0.2797]], "relaxed_in": "r²SCAN", "starting_structure": "a calculated one from the Alexandria database"}, "values": {"magnetic_order": "antiferromagnetic", "kind_of_order_is_decided_in_this_method": true, "net_moment_μB_per_formula_unit": 0.0, "site_moments_μB": {"Ti": [0.67, -0.67]}, "list_of_orders": [{"order": "the ground state's order (spins opposed in none of the Ti–Ti pairs at 2.76 Å, all at 4.69 Å, all at 5.99 Å and none at 6.02 Å)", "energy_meV_per_magnetic_atom": -4.9}, {"order": "parallel spins", "energy_meV_per_magnetic_atom": 0}, {"order": "spins opposed in none of the Ti–Ti pairs at 2.76 Å, all at 4.69 Å, all at 5.99 Å and all at 6.02 Å", "energy_meV_per_magnetic_atom": 3.5}, {"order": "spins opposed in none of the Ti–Ti pairs at 2.76 Å, none at 4.69 Å, none at 5.99 Å and all at 6.02 Å", "energy_meV_per_magnetic_atom": 3.8}, {"order": "spins opposed in all of the Ti–Ti pairs at 2.76 Å, none at 4.69 Å, all at 5.99 Å and none at 6.02 Å (0.2 μB on Ti)", "energy_meV_per_magnetic_atom": 26}]}, "ground_state": {"method": "r²SCAN", "program": "dft", "energy_above_hull_meV_per_atom": 95}, "notes_on_the_results": {"notes": ["By their coarse meshes of k-points, the list's energies can be several meV off.", "Spins are parallel out to 4.01 Å, and opposed in all of the Ti–Ti pairs at 4.67 Å and in all at 5.95 Å. The spins form (001) layers 1.6 to 4.2 Å apart, two up and two down.", "This is the lowest state found from 14 collinear starts. The list's distances and energies, per Ti, are from rougher runs with fewer k-points, on the structure relaxed from parallel spins. With the two compared states relaxed and with the full k-points, this state lies 5.0 meV per Ti below parallel spins. The list leaves out further states, from +8.6 up."]}}